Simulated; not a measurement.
{"molecule": "IrCp(SMe2)", "what": "How (cyclopentadienyl)(dimethyl sulfide)iridium ionises, takes up an electron and breaks into ions, in the gas", "formula": "C7H11IrS", "ligands": {"Cp": "cyclopentadienyl", "SMe2": "dimethyl sulfide"}, "about": "Each species is calculated as one molecule in vacuum, in its lowest form found. Molecules are chosen to fill series, and some have never been made.", "series": ["The ions of MCp(SMe2), in the gas", "The ions of IrCpL (L neutral), in the gas", "Ions by the loss of Cp from MCp(SMe2), in the gas", "Ions by the loss of Cp from IrCpL (L neutral), in the gas", "Ions by the loss of SMe2 from MCp(SMe2), in the gas", "Ions by the loss of L from IrCpL (L neutral), in the gas"], "method": {"program": "PySCF 2.15.1, with density fitting. Our own code converges most of its orbitals, by direct minimisation, moves the atoms, and does some of its sums in a faster order.", "structures": "Relaxed in ωB97X-D3(BJ) and def2-TZVP (def2-SVP on C and H past 12 atoms), with core potentials beyond Kr, and with diffuse s and p functions for an anion. Differences of its forces gave the harmonic vibrations. Hirshfeld's charges and spins rest on spherical, spin-restricted Hartree–Fock atoms in their ground configurations, with fractional fillings.", "search": "A neutral's shapes, conformers and spins were searched with the learned potential OrbMol-v2, and then with DFT. Each ion was relaxed in its likely spins, first in def2-SVP, from the neutral's structure, from forms that the potential proposed and, with up to 8 atoms, from stretched and bent ones. It's the lowest form that any start reached, even if its bonds changed. Other isomers weren't searched for, and may lie lower. For Ir(SMe2)⁻, a low form with other bonds that the search had passed over was then tried in ωB97M-V. DFT then also relaxed IrCp(SMe2)⁻ and Ir(SMe2)⁻ from the potential's forms with an S–C bond of the dimethyl sulfide broken. No neutral had such a start, so an affinity to one of those forms includes the energy of its change of bonds. Whatever its spin, such a further form is given only if, with the shared terms, it's over 0.05 eV below the first in ωB97M-V, and below it in another functional too.", "energies": "Differences of single points on those structures, with all electrons and scalar relativity (X2C), in x2c-TZVPPall with diffuse s, p and d functions (on H, x2c-TZVPall with a diffuse s). Each electronic state is the lowest found in ωB97X-D3(BJ), and the other methods start from it. Open shells are unrestricted, and so is a singlet where that was found to lower it. The main method is ωB97M-V, whose VV10 term is added after convergence, and B2GP-PLYP is a double hybrid. Each species has the spin that is lowest in ωB97M-V, unless all three other functionals put another lower. PBE0, and r²SCAN more so, tend to spread a hole or an extra electron too widely, which makes such ions too stable. An anion counts only if it holds its electron, in ωB97M-V and at its own structure, since the energy of one that doesn't depends on the basis.", "shared_terms": "Every method's value includes the same spin–orbit shift, from two-component X2C with Boettger's screening, in a split-valence basis, with 30% exact and 70% non-collinear Slater exchange, whose spin part is scaled where a transition metal's spin would otherwise change. In tests that scaling itself lowered a state by up to 0.14 eV (2% of an ionisation energy), and which states had it isn't recorded. The shift can also miss much of a degenerate level's lowering, which matters most in small radicals of heavy metals. Adiabatic values and thresholds are for 0 K, with the same unscaled zero-point energies. Vertical ones have none. An affinity is positive where the anion lies below the neutral.", "neutrals_whose_search_was_refined_in_PBE0-D3(BJ)_in_dft": ["IrCp(SMe2)", "Cp", "IrCp", "Me2S"]}, "checks_against_measurements": ["On 24 measured vertical ionisation energies of transition metals' compounds (d⁰ and d¹⁰ halides and oxides, metallocenes and two carbonyls), ωB97M-V is off by a mean of 0.22 eV (2.3%), which passes the limit of 5% that was set beforehand, as do its trends. It had no case like this one, so this counts as unchecked.", "On 23 measured adiabatic ionisation energies of transition metals' compounds (small oxides, carbonyls, Cp compounds and three monofluorides), ωB97M-V is off by a mean of 0.22 eV (2.9%), which passes the limit of 5% that was set beforehand, as do its trends. It had no case like this one, so this counts as unchecked.", "On 36 measured adiabatic electron affinities of transition metals' compounds (mostly oxides and carbonyls, with only two halides), ωB97M-V is off by a mean of 0.20 eV (9.8%), which passes the limit of 12% that was set beforehand, as do its trends. It had no case like this one, so this counts as unchecked.", "On 14 measured vertical detachment energies (two thirds of them of metal halides' closed-shell anions), ωB97M-V is off by a mean of 0.13 eV (2.7%), but that is too few to judge. It gave no value for 1 more. Its mean signed error is -2.0%, and its largest is 0.22 eV. Its differences between related molecules are 17% off, and 5 of the 5 that are clearly not zero have the right sign. The other methods' mean errors are PBE0-D3(BJ) 11.1% on 14, r²SCAN-D4 15.0% on 14, B2GP-PLYP-D3(BJ) 5.4% on 14, CCSD(T) 1.2% on 14.", "On 16 measured thresholds of dissociative ionisation (of halomethanes, three hydrides and three carbonyls), ωB97M-V is off by a mean of 0.25 eV (2.1%), which passes the limit of 3% that was set beforehand, as do its trends. It had no case like this one, so this counts as unchecked.", "Vertical affinities and the other thresholds have no check of their own."], "check_of_the_search": "120 of these molecules, of up to 25 atoms, were drawn at random and calculated again from other starts, with twice the search. Of 63 main-group ones, 59 kept their ionisation energies and adiabatic affinity within 0.05 eV (about 0.5% of an ionisation energy), and in 1 a value changed by over 0.2 eV or only one search found the ion. Of 57 with a transition metal, 54 kept their ionisation energies and adiabatic affinity within 0.05 eV (about 0.5% of an ionisation energy), and in none a value changed by over 0.2 eV or only one search found the ion.", "check_in_a_second_code": "Psi4 1.11 repeated ωB97M-V's single points for 56 small molecules drawn at random, from its own first guess and with no search for the electronic state. Of 99 adiabatic ionisation energies and affinities, 88 agree within 0.02 eV (about 0.2% of an ionisation energy, or 1% of an affinity), and 9 differ by over 0.1 eV. In 8 of those Psi4's total energies are the higher, as they would be if it stopped in a higher state. The median difference is 0.3 meV. ", "doubts": ["Some of these results are doubtful; see the notes after them."], "ionisation": {"vertical_ionisation_energy": {"eV": {"ωB97M-V": 6.2, "PBE0-D3(BJ)": 6.13, "r²SCAN-D4": 6.11, "B2GP-PLYP-D3(BJ)": 6.22}, "agreement": "They agree on its sign, and span 0.11 eV (2% of ωB97M-V's).", "of_which_eV": {"spin–orbit": -0.02}}, "adiabatic_ionisation_energy": {"eV": {"ωB97M-V": 5.77, "PBE0-D3(BJ)": 5.8, "r²SCAN-D4": 5.9, "B2GP-PLYP-D3(BJ)": 5.95}, "agreement": "They agree on its sign, and span 0.18 eV (3% of ωB97M-V's).", "of_which_eV": {"zero-point": 0.03, "spin–orbit": -0.05}}, "the_ion's_relaxation_from_the_neutral's_structure_in_ωB97M-V_eV": -0.43, "the_orbital_that_is_emptied_in_ωB97M-V": {"percent_on": {"C 2p": 44, "Ir 5d": 40, "S 3p": 5, "beyond the free atoms' filled and partly filled shells": 7}, "rms_radius_Å": 2.1, "without_that_electron_it_is_a": "doublet"}}, "attachment": {"vertical_electron_affinity": {"eV": {"ωB97M-V": -0.01, "PBE0-D3(BJ)": 0.01, "r²SCAN-D4": 0.05, "B2GP-PLYP-D3(BJ)": 0.06}, "agreement": "They leave its sign open, as one is within 0.05 eV of zero, and span 0.07 eV.", "of_which_eV": {"spin–orbit": -0.05}}, "adiabatic_electron_affinity": {"the_ion_is": "rearranged", "eV": {"ωB97M-V": 2.76, "PBE0-D3(BJ)": 2.58, "r²SCAN-D4": 2.63, "B2GP-PLYP-D3(BJ)": 2.56}, "agreement": "They agree on its sign, and span 0.20 eV (7% of ωB97M-V's).", "of_which_eV": {"zero-point": 0.13, "spin–orbit": 0.0}}, "anion's_vertical_detachment_energy": {"the_ion_is": "rearranged", "eV": {"ωB97M-V": 1.18, "PBE0-D3(BJ)": 1.08, "r²SCAN-D4": 1.03, "B2GP-PLYP-D3(BJ)": 1.02}, "agreement": "They agree on its sign, and span 0.16 eV (14% of ωB97M-V's).", "of_which_eV": {"spin–orbit": -0.05}}, "the_ion's_relaxation_from_the_neutral's_structure_in_ωB97M-V_eV": -2.6, "the_extra_electron's_orbital_in_the_relaxed_anion_in_ωB97M-V": {"percent_on": {"Ir 5d": 54, "C 2p": 30, "S 3p": 12}, "rms_radius_Å": 2.0, "without_that_electron_it_is_a": "singlet"}, "notes": ["IrCp(SMe2)⁻ has 1 stretched or broken C–S bond (2.98 Å) and 1 new Ir–C contact at a bonding distance (2.09 Å).", "A spectrum is unlikely to show the adiabatic value, since that form is so unlike the neutral, and a barrier may lie between them.", "In ωB97M-V a doublet form of IrCp(SMe2)⁻ with its dimethyl sulfide whole lies 2.13 eV higher at 0 K, and gives an affinity of 0.63 eV."]}, "breaking": {"a_threshold_is": "The least energy that an electron has to bring, for two parts at rest in their lowest forms. An ion can appear later than that, since no barrier or rate of breaking is calculated, and attachment happens only at the molecule's resonances, which aren't calculated either. A negative threshold means that the step gives out energy. To break a bond into neutrals or an ion pair, an electron usually has to excite the molecule first, which can take several eV more than the energy given. Only the breaks that are listed were calculated, and another, such as one within a ligand or the loss of H2 or HX, may need less.", "breaks": [{"parts": [{"species": "Ir(SMe2)", "name": "(dimethyl sulfide)iridium", "spins": {"Ir(SMe2)": "doublet", "Ir(SMe2)⁺": "triplet", "Ir(SMe2)⁻": "singlet"}, "in_ωB97M-V_eV": {"adiabatic ionisation energy": 6.71, "adiabatic electron affinity, to Ir(SMe2)⁻ (rearranged)": 2.45}, "notes": ["Ir(SMe2)⁻ has 1 stretched or broken C–S bond (3.73 Å) and 1 new Ir–C contact at a bonding distance (1.97 Å).", "In ωB97M-V a triplet form of Ir(SMe2)⁻ with its dimethyl sulfide whole lies 2.16 eV higher at 0 K, and gives an affinity of 0.29 eV."]}, {"species": "Cp", "name": "cyclopentadienyl radical", "spins": {"Cp": "doublet", "Cp⁺": "triplet", "Cp⁻": "singlet"}, "in_ωB97M-V_eV": {"adiabatic ionisation energy": 8.32, "adiabatic electron affinity": 1.78}}], "thresholds": [{"bond dissociation energy at 0 K": "IrCp(SMe2) → Ir(SMe2) + Cp", "eV": {"ωB97M-V": 3.41, "PBE0-D3(BJ)": 3.49, "r²SCAN-D4": 3.47, "B2GP-PLYP-D3(BJ)": 3.75}, "agreement": "They agree on its sign, and span 0.34 eV (10% of ωB97M-V's).", "of_which_eV": {"zero-point": -0.15, "spin–orbit": -0.19}}, {"dissociative ionisation": "e⁻ + IrCp(SMe2) → Ir(SMe2)⁺ + Cp + 2 e⁻", "eV": {"ωB97M-V": 10.12, "PBE0-D3(BJ)": 10.24, "r²SCAN-D4": 10.36, "B2GP-PLYP-D3(BJ)": 10.68}, "agreement": "They agree on its sign, and span 0.56 eV (6% of ωB97M-V's).", "of_which_eV": {"zero-point": -0.15, "spin–orbit": -0.24}, "dissociation_energy_of_IrCp(SMe2)⁺_into_these_in_ωB97M-V_eV": 4.35}, {"dissociative ionisation": "e⁻ + IrCp(SMe2) → Ir(SMe2) + Cp⁺ + 2 e⁻", "eV": {"ωB97M-V": 11.73, "PBE0-D3(BJ)": 11.73, "r²SCAN-D4": 11.67, "B2GP-PLYP-D3(BJ)": 11.93}, "agreement": "They agree on its sign, and span 0.26 eV (2% of ωB97M-V's).", "of_which_eV": {"zero-point": -0.07, "spin–orbit": -0.19}, "dissociation_energy_of_IrCp(SMe2)⁺_into_these_in_ωB97M-V_eV": 5.96}, {"dissociative attachment": "e⁻ + IrCp(SMe2) → Ir(SMe2)⁻ (rearranged) + Cp", "eV": {"ωB97M-V": 0.96, "PBE0-D3(BJ)": 1.0, "r²SCAN-D4": 0.79, "B2GP-PLYP-D3(BJ)": 1.1}, "agreement": "They agree on its sign, and span 0.31 eV (32% of ωB97M-V's).", "of_which_eV": {"zero-point": -0.3, "spin–orbit": 0.0}, "dissociation_energy_of_IrCp(SMe2)⁻_into_these_in_ωB97M-V_eV": 3.72}, {"dissociative attachment": "e⁻ + IrCp(SMe2) → Ir(SMe2) + Cp⁻", "eV": {"ωB97M-V": 1.63, "PBE0-D3(BJ)": 1.76, "r²SCAN-D4": 1.79, "B2GP-PLYP-D3(BJ)": 1.91}, "agreement": "They agree on its sign, and span 0.28 eV (17% of ωB97M-V's).", "of_which_eV": {"zero-point": -0.15, "spin–orbit": -0.19}, "dissociation_energy_of_IrCp(SMe2)⁻_into_these_in_ωB97M-V_eV": 4.39}, {"ion pair": "e⁻ + IrCp(SMe2) → Ir(SMe2)⁺ + Cp⁻ + e⁻", "eV": {"ωB97M-V": 8.34, "PBE0-D3(BJ)": 8.51, "r²SCAN-D4": 8.67, "B2GP-PLYP-D3(BJ)": 8.85}, "agreement": "They agree on its sign, and span 0.51 eV (6% of ωB97M-V's).", "of_which_eV": {"zero-point": -0.15, "spin–orbit": -0.24}}]}, {"parts": [{"species": "IrCp", "name": "(cyclopentadienyl)iridium", "spins": {"IrCp": "triplet", "IrCp⁺": "doublet", "IrCp⁻": "quartet"}, "in_ωB97M-V_eV": {"adiabatic ionisation energy": 6.4, "adiabatic electron affinity": 1.08}}, {"species": "Me2S", "name": "dimethyl sulfide", "spins": {"Me2S": "singlet", "Me2S⁺": "doublet"}, "in_ωB97M-V_eV": {"adiabatic ionisation energy": 8.57}, "notes": ["No form of Me2S⁻ was found that holds its electron and lies less than 1 eV above Me2S, in ωB97X-D3(BJ) and without zero-point energy."]}], "thresholds": [{"bond dissociation energy at 0 K": "IrCp(SMe2) → IrCp + Me2S", "eV": {"ωB97M-V": 2.0, "PBE0-D3(BJ)": 2.2, "r²SCAN-D4": 2.28, "B2GP-PLYP-D3(BJ)": 2.46}, "agreement": "They agree on its sign, and span 0.46 eV (23% of ωB97M-V's).", "of_which_eV": {"zero-point": -0.09, "spin–orbit": -0.12}}, {"dissociative ionisation": "e⁻ + IrCp(SMe2) → IrCp⁺ + Me2S + 2 e⁻", "eV": {"ωB97M-V": 8.4, "PBE0-D3(BJ)": 8.64, "r²SCAN-D4": 8.87, "B2GP-PLYP-D3(BJ)": 8.81}, "agreement": "They agree on its sign, and span 0.47 eV (6% of ωB97M-V's).", "of_which_eV": {"zero-point": -0.07, "spin–orbit": -0.11}, "dissociation_energy_of_IrCp(SMe2)⁺_into_these_in_ωB97M-V_eV": 2.63}, {"dissociative ionisation": "e⁻ + IrCp(SMe2) → IrCp + Me2S⁺ + 2 e⁻", "eV": {"ωB97M-V": 10.57, "PBE0-D3(BJ)": 10.64, "r²SCAN-D4": 10.66, "B2GP-PLYP-D3(BJ)": 10.98}, "agreement": "They agree on its sign, and span 0.41 eV (4% of ωB97M-V's).", "of_which_eV": {"zero-point": -0.13, "spin–orbit": -0.12}, "dissociation_energy_of_IrCp(SMe2)⁺_into_these_in_ωB97M-V_eV": 4.8}, {"dissociative attachment": "e⁻ + IrCp(SMe2) → IrCp⁻ + Me2S", "eV": {"ωB97M-V": 0.92, "PBE0-D3(BJ)": 1.1, "r²SCAN-D4": 1.07, "B2GP-PLYP-D3(BJ)": 1.32}, "agreement": "They agree on its sign, and span 0.40 eV (43% of ωB97M-V's).", "of_which_eV": {"zero-point": -0.11, "spin–orbit": -0.04}, "dissociation_energy_of_IrCp(SMe2)⁻_into_these_in_ωB97M-V_eV": 3.68}, {"ion pair": "e⁻ + IrCp(SMe2) → IrCp⁻ + Me2S⁺ + e⁻", "eV": {"ωB97M-V": 9.49, "PBE0-D3(BJ)": 9.53, "r²SCAN-D4": 9.45, "B2GP-PLYP-D3(BJ)": 9.84}, "agreement": "They agree on its sign, and span 0.39 eV (4% of ωB97M-V's).", "of_which_eV": {"zero-point": -0.15, "spin–orbit": -0.04}}]}], "notes": ["In ωB97M-V the lowest dissociative ionisation here is e⁻ + IrCp(SMe2) → IrCp⁺ + Me2S + 2 e⁻, at 8.40 eV. It's the lowest in the other methods too.", "In ωB97M-V the lowest dissociative attachment here is e⁻ + IrCp(SMe2) → IrCp⁻ + Me2S, at 0.92 eV. Another is lower in PBE0-D3(BJ), r²SCAN-D4 and B2GP-PLYP-D3(BJ)."]}, "structures": [{"species": "IrCp(SMe2)", "spin": "singlet", "spins_relaxed": ["singlet", "triplet"], "electronic_energies_of_other_low_spins_over_this_one_eV": {"triplet": {"ωB97M-V": 0.04, "PBE0-D3(BJ)": 0.12, "r²SCAN-D4": 0.14, "B2GP-PLYP-D3(BJ)": 0.3}}, "in_ωB97X-D3(BJ)": {"parts": [{"part": "Ir", "count": 1, "Hirshfeld_charge_e": -0.12}, {"part": "Cp", "count": 1, "distances_Å": {"Ir–C": [2.142, 2.169, 2.237, 2.243, 2.25]}, "Hirshfeld_charge_e": -0.04}, {"part": "SMe2", "count": 1, "distances_Å": {"Ir–S": 2.086}, "Hirshfeld_charge_e": 0.16}], "angles_degrees": {"Cp–Ir–S": [178]}, "zero_point_energy_eV": 4.422, "atoms_Å": "Ir 0.000 0.000 0.000; C 1.271 -0.504 1.778; C 1.093 0.890 1.737; C -0.338 1.156 1.804; C -1.035 -0.070 1.996; C -0.054 -1.103 1.836; H 2.215 -1.045 1.732; H 1.873 1.645 1.649; H -0.786 2.150 1.798; H -2.105 -0.202 2.146; H -0.251 -2.174 1.874; C -1.621 -0.361 -3.130; S -0.172 -0.145 -2.074; C 1.081 -0.232 -3.372; H -2.497 -0.324 -2.472; H -1.573 -1.333 -3.642; H -1.672 0.449 -3.874; H 2.052 -0.108 -2.879; H 1.036 -1.208 -3.877; H 0.924 0.573 -4.106"}}, {"species": "IrCp(SMe2)⁺", "spin": "doublet", "⟨S²⟩_in_ωB97M-V": 0.76, "spins_relaxed": ["doublet", "quartet"], "starts_relaxed": {"by the learned potential": 30, "by DFT": 4}, "in_ωB97X-D3(BJ)": {"parts": [{"part": "Ir", "count": 1, "Hirshfeld_charge_e": 0.21, "Hirshfeld_spin": 0.69}, {"part": "Cp", "count": 1, "distances_Å": {"Ir–C": [2.082, 2.189, 2.191, 2.2, 2.248]}, "Hirshfeld_charge_e": 0.36, "Hirshfeld_spin": 0.24}, {"part": "SMe2", "count": 1, "distances_Å": {"Ir–S": 2.286}, "Hirshfeld_charge_e": 0.43, "Hirshfeld_spin": 0.08}], "angles_degrees": {"Cp–Ir–S": [144]}, "zero_point_energy_eV": 4.45, "atoms_Å": "Ir 0.000 0.000 0.000; C -0.954 -1.317 1.300; C 0.430 -1.295 1.711; C 0.729 0.045 2.076; C -0.486 0.827 2.033; C -1.530 -0.002 1.568; H -1.504 -2.198 0.967; H 1.125 -2.133 1.682; H 1.707 0.420 2.378; H -0.564 1.888 2.270; H -2.572 0.283 1.428; C -2.707 -0.026 -2.024; S -0.923 0.140 -2.086; C -0.461 -1.268 -3.104; H -3.090 0.807 -1.421; H -2.988 -0.987 -1.574; H -3.101 0.050 -3.047; H 0.634 -1.274 -3.177; H -0.814 -2.203 -2.649; H -0.894 -1.132 -4.104"}}, {"species": "IrCp(SMe2)⁻", "spin": "doublet", "⟨S²⟩_in_ωB97M-V": 0.76, "spins_relaxed": ["doublet", "quartet"], "starts_relaxed": {"by the learned potential": 26, "by DFT": 5}, "in_ωB97X-D3(BJ)": {"parts": [{"part": "Ir", "count": 1, "Hirshfeld_charge_e": 0.04, "Hirshfeld_spin": 0.69}, {"part": "Cp", "count": 1, "distances_Å": {"Ir–C": [2.205, 2.206, 2.275, 2.28, 2.291]}, "Hirshfeld_charge_e": -0.37, "Hirshfeld_spin": 0.19}, {"part": "SMe2", "count": 1, "distances_Å": {"Ir–S": 2.291}, "Hirshfeld_charge_e": -0.67, "Hirshfeld_spin": 0.12}], "angles_degrees": {"Cp–Ir–S": [142]}, "zero_point_energy_eV": 4.296, "atoms_Å": "Ir 0.000 0.000 0.000; C 1.819 -0.326 1.327; C 1.852 1.030 0.870; C 0.685 1.701 1.356; C -0.105 0.744 2.073; C 0.601 -0.514 2.060; H 2.576 -1.087 1.135; H 2.645 1.482 0.273; H 0.428 2.747 1.187; H -1.050 0.943 2.579; H 0.285 -1.432 2.555; C -1.848 -0.940 -0.248; S 0.106 0.010 -2.289; C 1.678 0.810 -2.705; H -2.567 -0.294 -0.787; H -2.308 -1.202 0.726; H -1.765 -1.876 -0.833; H 2.531 0.259 -2.275; H 1.800 0.838 -3.802; H 1.711 1.844 -2.325"}}], "notes_on_the_results": {"doubts": ["The triplet of IrCp(SMe2) lies too close to its singlet to be sure of its spin.", "The methods disagree on the spin of Ir(SMe2)⁻: the triplet is lower in ωB97M-V, by up to 0.17 eV. The relaxed Ir(SMe2)⁻ is taken as the singlet in every method.", "In ωB97M-V the neutral is 1.39 eV lower at the anion's structure than at its own, so it has a lower form."]}, "run_times": ["ωB97X-D3(BJ) relaxations of a neutral species, with its vibrations, and its single points in four functionals and with spin–orbit coupling, and its ions at that structure, its Hartree–Fock orbitals and its dipole in small fields, in PySCF (20 atoms): 2,346 s on 16 vCPUs (AMD EPYC).", "search over the ions' shapes, conformers and spins, with the learned potential OrbMol-v2, 5 runs (9 to 20 atoms): 28 to 132 s each on 4 vCPUs (AMD EPYC).", "ωB97X-D3(BJ) relaxations of a cation, with its vibrations, and its single points in four functionals and with spin–orbit coupling, in PySCF (20 atoms): 1,483 s on 16 vCPUs (AMD EPYC).", "ωB97X-D3(BJ) relaxations of an anion, with its vibrations, and its single points in four functionals and with spin–orbit coupling, in PySCF (20 atoms): 1,959 s on 16 vCPUs (AMD EPYC).", "ωB97X-D3(BJ) relaxations of an anion, with its vibrations, and its single points in four functionals and with spin–orbit coupling, in PySCF, 3 runs (10 to 20 atoms): 1,280 to 2,535 s each on 8 vCPUs (AMD EPYC, Intel Xeon).", "search over shapes, conformers and spins, with the learned potential OrbMol-v2 (10 atoms): 33 s on 4 vCPUs (Intel Xeon).", "ωB97X-D3(BJ) relaxations of a neutral species, with its vibrations, and its single points in four functionals and with spin–orbit coupling, and its ions at that structure, its Hartree–Fock orbitals and its dipole in small fields, in PySCF, 2 runs (10 to 11 atoms): 1,295 to 1,460 s each on 8 vCPUs (AMD EPYC, Intel Xeon).", "ωB97X-D3(BJ) relaxations of a cation, with its vibrations, and its single points in four functionals and with spin–orbit coupling, in PySCF, 2 runs (10 to 11 atoms): 667 to 1,008 s each on 8 vCPUs (AMD EPYC, Intel Xeon).", "ωB97X-D3(BJ) relaxations of an anion, with its vibrations, and its single points in four functionals and with spin–orbit coupling, in PySCF, 3 runs (10 atoms): 441 to 1,079 s each on 4 vCPUs (AMD EPYC).", "ωB97X-D3(BJ) relaxations of a neutral species, with its vibrations, and its single points in four functionals and with spin–orbit coupling, and its ions at that structure, its Hartree–Fock orbitals and its dipole in small fields, in PySCF, 2 runs (9 to 10 atoms): 157 to 519 s each on 4 vCPUs (AMD EPYC).", "ωB97X-D3(BJ) relaxations of a cation, with its vibrations, and its single points in four functionals and with spin–orbit coupling, in PySCF, 2 runs (9 to 10 atoms): 149 to 537 s each on 4 vCPUs (AMD EPYC).", "ωB97X-D3(BJ) relaxations of an anion, in PySCF (9 atoms): 109 s on 4 vCPUs (AMD EPYC)."]}